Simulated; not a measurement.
{"formula": "Y5Al", "space_group": "P4/mmm", "property": "magnetic moments under pressure", "method": {"name": "r²SCAN, from cells of slightly less and more volume with the shape and atoms relaxed, at 0 K", "program": "dft", "known_error": "In our tests of r²SCAN on three strongly magnetic metals, the net moment's fall with pressure was within 12% of the measured one in two of them, but three times too small in YFe₂, and in 29 crystals whose d ln m/d ln V was 1 or more, another meta-GGA found no magnetic order in half, and typically differed by a factor of two in the rest."}, "notes": ["The remaining notes are on the crystal's structure and ground state.", "r²SCAN can give a metal moments that are too large, or that the real one lacks, and can choose the wrong order."], "structure": {"cell": {"a": 3.691, "c": 13.343}, "sites": [["Y", "1a", 0, 0, 0], ["Y", "2g", 0, 0, 0.3657], ["Y", "2h", 0.5, 0.5, 0.1863], ["Al", "1d", 0.5, 0.5, 0.5]], "relaxed_in": "r²SCAN", "starting_structure": "a calculated one from the Alexandria database"}, "values": {"log_moment_slope_with_log_volume": 0.42, "hydrostatic_bulk_modulus_GPa": 45.7}, "ground_state": {"method": "r²SCAN", "program": "dft", "energy_above_hull_meV_per_atom": 49, "magnetic_order": "antiferromagnetic"}, "notes_on_the_results": {"notes": ["With 2% less and more volume (steps of 0.02 in ln V), and the shape and atoms relaxed, in the same magnetic order, the pressure changes by +0.94 and −0.89 GPa, which is a bulk modulus of 45.7 GPa. Each 1% of volume changes a by 0.34% and c by 0.33%.", "The integral of the spin density's size, which is 0.65 μB per atom, changes by −0.95% when squeezed and by +0.73% when stretched, so d ln m/d ln V is 0.42."]}, "run_times": {"this_property": ["r²SCAN relaxation in a fixed cell, 5 runs (12 atoms, 242 k-points, spin-polarised): from 18 s (1 step) to 29 s (3 steps) on 16 vCPUs (AMD EPYC), summing to 1.9 min."]}}